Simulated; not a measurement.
{"material": "amorphous SiO₂/largely crystalline HfO₂ with an oxide layer of 50% Be and 50% V", "family": "dipole layers between amorphous silica and largely crystalline hafnia", "design": {"dopant": "V", "codopant": "Be", "share": 50}, "added_cations_1e14_per_cm2": {"Be": 3.63, "V": 3.63}, "method": "Learned potentials made this structure. NEP89 quenched the two films, and PET-MAD relaxed them, and then, with every mass set to 25 u, melted the middle of the stack at 5000 K, held it at 3200 K for 4.5 ps, cooled it to 1400 K in 9 ps and then to 100 K, and relaxed it. r²SCAN at 500 eV (PAW, Γ point, dipole correction) then relaxed it for up to 12 steps, towards 0.12 eV/Å. Atoms tagged 0 stayed where the potentials put them, and those tagged 2 moved as one body. The undoped stacks' and crystalline oxides' values were calculated beforehand in the DFT code, with the same PAW files. A threshold shift is the vacuum step of a blank, which is the same stack with a layer of HfO₂, less this stack's.", "check_against_measurements": "This method missed its check: for six elements, differences between mean shifts were 0.32 V off, where 0.25 was allowed and predicting no change gives 0.44. That supports a large change's direction, and not its size. The other quantities are unchecked. No measured shift was compared for Be. No measured shift was compared for V.", "limits": "There is no silicon channel, gate metal or fixed charge, and the layer was put at the interface by hand. The potentials have no explicit long-range electrostatics. PET-MAD's energies favour large dipoles more than r²SCAN's do, so it probably exaggerates differences between layers. The slab's free faces can set its gap. The melt's height is fixed by an assumed volume for each oxide, which the added thickness mostly repeats.", "note": "This is one small glass. Its step scatters from glass to glass by 0.6 to 1.2 V, depending on the layer, so only the mean of many is a prediction. A state's shares are as the DFT code divides it among the atoms, and another division would give other shares.", "zero_of_the_shifts": "The blank only adds HfO₂ to HfO₂, which should shift nothing, yet its vacuum step lies 0.26 ± 0.05 V from that of the stack with no layer, for an unknown cause. So the zero of these shifts is unsure by about that much, and those from the blank were mostly more negative than the measured ones.", "threshold_shift_of_all_cells_V": {"mean": 0.004, "standard_error": 0.084, "cells": 123, "mean_from_the_stack_with_no_layer": 0.261}, "left_out_of_the_mean_because": "the gap was under 0.2 eV", "r2SCAN": {"vacuum_step_hafnia_less_silica_eV": -3.354, "slab_gap_eV": 0.027, "highest_filled_state_shares": {"Si": 0.06, "O": 0.94, "Hf": 0.0, "V": 0.01, "Be": 0.0}, "lowest_empty_state_shares": {"Si": 0.01, "O": 0.26, "Hf": 0.01, "V": 0.72, "Be": 0.0}, "threshold_shift_V": 1.571, "largest_force_left_eV_per_angstrom": 0.105, "dopants": {"Be": {"effective_coordination_number": 2.9, "oxygen_bond_angstrom": 1.519, "share_of_its_oxygens_on_Si": 0.44, "share_of_its_oxygens_on_Hf": 0.22}, "V": {"effective_coordination_number": 3.83, "oxygen_bond_angstrom": 1.713, "share_of_its_oxygens_on_Si": 0.27, "share_of_its_oxygens_on_Hf": 0.4}}, "Si_O_Si_bridges": 43, "oxygens_on_one_Si": 10, "O_O_bonds": 0}, "structure_from_the_learned_potentials": {"cell_angstrom": [10.5, 10.5, 29.0], "elements": "Si Si Si O O Si O Si O O O O O Si O Si O Si O O O Si O O Si O O O O O Si Si Si O Si Si O Si O O O O Si O Si O O O O O Si Si O O O Si Si O O O Si O O Si O O O O O O O O O O Hf O Hf Hf Hf O O Hf O O O O O O Hf Hf O Hf Hf O O Hf Hf O O Hf Hf Hf O O O Hf O Hf O Hf Hf O O O O O Hf O O Hf O O O O O O O O O O Hf O O O O O Hf O O Hf O O O Hf O O O V O Be V O O Be O O O Be V Be O V O O O O", "tags": "0111111110000101010111011111001000110011111001111100000000010000100101112111222211211221122121221212212121112212111211221111212112112221212222211111111111111111111111", "positions_angstrom": [[6.223, 4.49, 6.611], [5.802, 4.731, 9.477], [9.288, 3.96, 11.839], [4.234, 3.41, 13.342], [10.441, 3.99, 13.043], [2.697, 5.332, 9.797], [1.358, 4.661, 9.183], [4.84, 3.14, 14.837], [2.968, 4.642, 11.284], [4.187, 0.811, 5.96], [7.568, 8.087, 6.062], [6.368, 3.982, 8.139], [7.666, 4.291, 5.863], [4.669, 7.33, 12.239], [9.73, 7.758, 7.543], [6.144, 0.63, 11.09], [4.166, 2.169, 8.155], [7.251, 2.058, 13.44], [9.373, 4.705, 7.798], [8.164, 2.986, 12.491], [4.055, 1.78, 15.483], [2.284, 7.441, 13.78], [4.89, 8.663, 6.416], [1.888, 3.073, 14.764], [8.482, 6.379, 10.482], [4.222, 5.248, 9.113], [7.757, 7.757, 10.854], [6.047, 9.557, 10.818], [3.679, 10.112, 8.254], [10.27, 10.38, 7.271], [7.75, 0.564, 8.83], [9.988, 9.17, 8.285], [6.169, 7.696, 6.871], [6.127, 0.39, 8.436], [6.381, 8.162, 10.093], [4.386, 4.405, 12.053], [9.416, 6.224, 5.514], [9.2, 7.764, 6.009], [9.752, 3.588, 10.314], [5.507, 3.977, 10.93], [3.063, 7.677, 12.416], [9.978, 6.766, 9.888], [0.85, 7.777, 10.034], [8.571, 9.499, 8.962], [10.389, 3.931, 8.81], [5.113, 7.311, 10.699], [8.45, 1.637, 7.931], [8.796, 5.494, 11.82], [2.206, 6.894, 9.906], [7.53, 1.099, 10.399], [9.216, 4.729, 6.167], [3.746, 9.859, 6.634], [6.428, 7.874, 8.495], [5.076, 3.48, 6.006], [2.205, 9.547, 6.094], [0.645, 10.102, 5.938], [0.906, 2.618, 6.268], [0.977, 9.071, 8.905], [0.717, 1.18, 5.466], [7.214, 5.576, 9.782], [3.995, 2.358, 6.534], [5.842, 6.102, 6.573], [2.51, 2.918, 6.142], [4.596, 0.791, 8.917], [4.686, 1.121, 10.497], [0.59, 2.769, 7.888], [10.373, 3.712, 5.592], [0.597, 8.457, 11.454], [10.183, 8.895, 5.243], [1.91, 5.86, 13.912], [6.203, 1.143, 12.622], [4.844, 5.793, 12.764], [9.822, 4.673, 21.935], [9.684, 0.826, 18.13], [8.139, 4.784, 18.449], [1.289, 8.558, 19.452], [1.073, 0.538, 22.228], [6.322, 8.446, 23.325], [2.818, 3.2, 23.327], [6.322, 9.92, 21.936], [4.385, 3.272, 19.299], [9.811, 2.213, 19.623], [6.321, 1.948, 21.742], [1.012, 0.792, 19.975], [4.573, 0.866, 20.113], [4.57, 1.903, 23.7], [1.072, 1.908, 23.7], [6.311, 0.715, 18.204], [6.294, 2.244, 19.576], [9.822, 3.202, 23.328], [2.823, 9.923, 21.942], [9.936, 7.506, 19.629], [6.319, 3.198, 23.327], [9.865, 9.827, 15.532], [1.072, 7.156, 23.701], [9.825, 8.451, 23.329], [4.67, 9.953, 18.554], [2.822, 1.95, 21.742], [4.644, 8.617, 20.017], [4.571, 0.536, 22.227], [4.569, 5.784, 22.221], [8.071, 10.04, 18.578], [6.325, 7.196, 21.738], [6.322, 6.16, 18.026], [8.068, 1.903, 23.699], [0.864, 10.086, 18.094], [9.878, 6.058, 18.267], [2.753, 2.022, 19.596], [8.073, 7.153, 23.694], [1.071, 5.789, 22.225], [6.34, 7.394, 19.709], [1.068, 4.35, 23.754], [1.129, 3.355, 19.799], [2.284, 3.042, 17.559], [0.908, 8.31, 13.992], [4.57, 4.344, 23.748], [0.968, 4.766, 18.341], [1.154, 6.069, 20.046], [9.828, 1.952, 21.744], [2.822, 8.448, 23.327], [4.566, 4.237, 16.006], [8.182, 1.014, 14.288], [9.664, 8.849, 18.102], [8.052, 0.851, 20.112], [8.07, 4.346, 23.75], [8.064, 3.354, 19.922], [9.824, 9.923, 21.941], [8.016, 6.049, 20.057], [2.918, 0.454, 18.218], [6.321, 4.67, 21.935], [2.947, 7.255, 19.537], [7.338, 8.989, 15.59], [4.573, 7.151, 23.694], [2.82, 7.2, 21.74], [9.832, 7.202, 21.741], [1.42, 8.711, 16.607], [8.07, 5.785, 22.223], [8.067, 8.595, 19.997], [2.818, 4.672, 21.939], [8.071, 0.534, 22.228], [4.574, 9.593, 23.752], [8.07, 9.595, 23.753], [1.074, 9.598, 23.757], [4.73, 4.764, 17.937], [6.495, 3.62, 18.011], [6.476, 8.688, 17.997], [5.387, 8.262, 13.324], [0.948, 4.49, 14.385], [8.978, 9.021, 13.199], [10.416, 8.606, 12.722], [2.417, 2.088, 16.108], [4.642, 6.024, 19.992], [0.352, 4.869, 15.852], [2.831, 8.195, 16.494], [8.155, 6.416, 16.322], [9.754, 3.575, 18.061], [2.822, 5.716, 18.066], [4.853, 7.8, 14.632], [8.498, 9.826, 14.58], [0.577, 8.904, 15.389], [6.42, 2.865, 14.583], [6.916, 7.429, 16.513], [3.659, 8.3, 17.762], [3.3, 7.84, 15.03], [5.632, 6.912, 15.604], [1.384, 0.826, 16.223]]}, "structure_after_r2SCAN": {"cell_angstrom": [10.5, 10.5, 29.0], "elements": "Si Si Si O O Si O Si O O O O O Si O Si O Si O O O Si O O Si O O O O O Si Si Si O Si Si O Si O O O O Si O Si O O O O O Si Si O O O Si Si O O O Si O O Si O O O O O O O O O O Hf O Hf Hf Hf O O Hf O O O O O O Hf Hf O Hf Hf O O Hf Hf O O Hf Hf Hf O O O Hf O Hf O Hf Hf O O O O O Hf O O Hf O O O O O O O O O O Hf O O O O O Hf O O Hf O O O Hf O O O V O Be V O O Be O O O Be V Be O V O O O O", "tags": "0111111110000101010111011111001000110011111001111100000000010000100101112111222211211221122121221212212121112212111211221111212112112221212222211111111111111111111111", "positions_angstrom": [[6.223, 4.49, 6.611], [5.852, 4.756, 9.461], [9.336, 3.955, 11.826], [4.385, 3.336, 13.268], [10.511, 3.998, 13.016], [2.739, 5.304, 9.769], [1.373, 4.64, 9.205], [5.038, 3.086, 14.734], [3.046, 4.626, 11.262], [4.187, 0.811, 5.96], [7.568, 8.087, 6.062], [6.368, 3.982, 8.139], [7.666, 4.291, 5.863], [4.842, 7.27, 12.234], [9.73, 7.758, 7.543], [6.156, 0.581, 11.086], [4.166, 2.169, 8.155], [7.382, 1.963, 13.383], [9.373, 4.705, 7.798], [8.276, 2.906, 12.448], [4.284, 1.727, 15.385], [2.495, 7.333, 13.728], [4.89, 8.663, 6.416], [2.025, 2.966, 14.66], [8.533, 6.373, 10.47], [4.267, 5.237, 9.096], [7.828, 7.764, 10.845], [6.023, 9.504, 10.824], [3.679, 10.112, 8.254], [10.27, 10.38, 7.271], [7.752, 0.549, 8.827], [9.988, 9.17, 8.285], [6.169, 7.696, 6.871], [6.127, 0.39, 8.436], [6.444, 8.141, 10.082], [4.47, 4.372, 12.008], [9.416, 6.224, 5.514], [9.2, 7.764, 6.009], [9.773, 3.583, 10.305], [5.599, 3.971, 10.898], [3.258, 7.692, 12.384], [10.034, 6.746, 9.89], [0.919, 7.746, 9.988], [8.571, 9.499, 8.962], [10.389, 3.931, 8.81], [5.253, 7.198, 10.696], [8.473, 1.627, 7.954], [8.803, 5.475, 11.817], [2.276, 6.874, 9.829], [7.541, 1.042, 10.407], [9.216, 4.729, 6.167], [3.746, 9.859, 6.634], [6.428, 7.874, 8.495], [5.076, 3.48, 6.006], [2.205, 9.547, 6.094], [0.645, 10.102, 5.938], [0.906, 2.618, 6.268], [0.977, 9.071, 8.905], [0.717, 1.18, 5.466], [7.277, 5.595, 9.734], [3.995, 2.358, 6.534], [5.842, 6.102, 6.573], [2.51, 2.918, 6.142], [4.596, 0.791, 8.917], [4.709, 1.105, 10.505], [0.59, 2.769, 7.888], [10.373, 3.712, 5.592], [0.784, 8.374, 11.439], [10.183, 8.895, 5.243], [2.104, 5.757, 13.776], [6.274, 1.065, 12.632], [4.926, 5.731, 12.78], [10.194, 4.662, 21.8], [10.039, 0.806, 18.016], [8.502, 4.786, 18.26], [1.65, 8.536, 19.354], [1.445, 0.527, 22.093], [6.694, 8.435, 23.19], [3.19, 3.188, 23.192], [6.694, 9.909, 21.801], [4.744, 3.248, 19.17], [10.163, 2.205, 19.489], [6.694, 1.936, 21.608], [1.376, 0.774, 19.855], [4.943, 0.842, 19.976], [4.942, 1.892, 23.565], [1.444, 1.897, 23.565], [6.673, 0.683, 18.065], [6.658, 2.228, 19.417], [10.194, 3.19, 23.193], [3.195, 9.912, 21.807], [10.304, 7.482, 19.502], [6.691, 3.187, 23.192], [10.124, 9.789, 15.45], [1.444, 7.145, 23.566], [10.197, 8.439, 23.194], [5.021, 9.93, 18.414], [3.194, 1.939, 21.607], [5.008, 8.609, 19.889], [4.944, 0.525, 22.092], [4.942, 5.773, 22.086], [8.431, 10.008, 18.453], [6.697, 7.185, 21.603], [6.613, 6.124, 17.965], [8.44, 1.892, 23.564], [1.215, 10.068, 17.986], [10.267, 6.051, 18.144], [3.107, 2.004, 19.45], [8.445, 7.142, 23.559], [1.443, 5.778, 22.09], [6.692, 7.376, 19.586], [1.44, 4.339, 23.619], [1.482, 3.338, 19.695], [2.582, 2.99, 17.467], [1.136, 8.214, 13.981], [4.942, 4.333, 23.614], [1.329, 4.736, 18.208], [1.524, 6.049, 19.93], [10.2, 1.941, 21.609], [3.195, 8.437, 23.192], [4.79, 4.18, 15.908], [8.331, 0.913, 14.215], [10.023, 8.825, 18.001], [8.414, 0.826, 19.983], [8.442, 4.334, 23.615], [8.413, 3.328, 19.762], [10.196, 9.912, 21.806], [8.388, 6.024, 19.91], [3.275, 0.427, 18.096], [6.693, 4.659, 21.8], [3.302, 7.236, 19.414], [7.658, 8.786, 15.458], [4.945, 7.14, 23.559], [3.193, 7.188, 21.606], [10.205, 7.191, 21.606], [1.712, 8.637, 16.537], [8.443, 5.774, 22.088], [8.414, 8.581, 19.878], [3.191, 4.661, 21.804], [8.444, 0.523, 22.092], [4.946, 9.582, 23.617], [8.442, 9.584, 23.618], [1.446, 9.587, 23.622], [5.064, 4.73, 17.797], [6.844, 3.603, 17.863], [6.83, 8.634, 17.857], [5.615, 8.131, 13.337], [1.112, 4.422, 14.303], [9.239, 8.96, 13.121], [10.679, 8.522, 12.722], [2.65, 2.031, 15.991], [4.982, 6.009, 19.902], [0.623, 4.852, 15.801], [3.104, 8.083, 16.426], [8.414, 6.178, 16.332], [10.113, 3.561, 17.94], [3.174, 5.705, 17.942], [5.074, 7.598, 14.612], [8.756, 9.748, 14.49], [0.844, 8.867, 15.343], [6.62, 2.821, 14.534], [7.227, 7.306, 16.423], [3.991, 8.274, 17.647], [3.528, 7.639, 14.992], [5.882, 6.776, 15.608], [1.677, 0.712, 16.131]]}, "run_times": ["melt and quench of 2 cells with the learned potential PET-MAD, 64 runs (166 atoms): 1,975 to 5,824 s each on 4 vCPUs (AMD EPYC, Intel Xeon).", "r²SCAN relaxation, 127 runs (166 atoms): 112 to 1,187 s each on 16 vCPUs (AMD EPYC, Intel Xeon).", "HSE06 single point, 4 runs (166 atoms): 580 to 856 s each on 16 vCPUs (AMD EPYC, Intel Xeon)."]}